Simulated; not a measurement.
{"formula": "Mg3CdTe4", "space_group": "P-4m2", "property": "large polarons", "method": {"name": "r²SCAN+rVV10, by Fröhlich's model and Feynman's solution of it, from the band masses, the Born charges and the vibrations at Γ, with the response to a field in r²SCAN", "program": "dft", "known_error": "In our tests on six simple semiconductors and halides, the electrons' coupling lay within 20% of the value that follows from measurements in five (listed by Devreese, arXiv:cond-mat/0004497) and was half of it in CuCl (whose measured phonon we took from memory), and holes, edges of d or f bands and compounds of Pb, Bi or Po weren't tested."}, "notes": ["Spin–orbit coupling is left out. Where an edge is made of the levels of Te, other than s levels, it can change that carrier's mass severalfold, and the other values change with the mass.", "Masses are in electron masses, at the polar phonons' energy from each band edge, and α is the Fröhlich coupling. The model leaves out short-range forces, which can trap a carrier whatever its α.", "The remaining notes are on the crystal's structure and ground state.", "The gap in r²SCAN+rVV10 is typically 20 to 30% too narrow, by our tests.", "With spin–orbit coupling a gap in r²SCAN+rVV10 is usually too narrow, so it needn't be nearer the real one than the gap without."], "values": {"electron_frohlich_coupling": 0.523, "electron_polaron_binding_meV": 15, "electron_polaron_mass_m_e": 0.2, "hole_frohlich_coupling": 1.13, "hole_polaron_binding_meV": 34, "hole_polaron_mass_m_e": 1.0, "mean_longitudinal_polar_phonon_meV": 29}, "structure": {"cell": {"a": 4.57, "c": 12.902}, "sites": [["Mg", "1a", 0, 0, 0], ["Mg", "2f", 0.5, 0.5, 0.2482], ["Cd", "1d", 0, 0, 0.5], ["Te", "2g", 0, 0.5, 0.1242], ["Te", "2g", 0, 0.5, 0.6286]], "relaxed_in": "r²SCAN+rVV10", "starting_structure": "a calculated one, made by putting other elements into a structure from the Materials Project or the Crystallography Open Database and relaxing it with the learned potential PET-OMat"}, "ground_state": {"method": "r²SCAN+rVV10", "program": "dft", "energy_above_hull_meV_per_atom": 2, "magnetic_order": "none"}, "notes_on_the_results": {"notes": ["ε∞ is 5.48 and ε₀ is 7.88, and 1/ε∞ − 1/ε₀, as a mean over directions, is 0.0557. The longitudinal polar modes that screen most lie between 18 and 35 meV.", "Electrons, at Γ: the conductivity mass is 0.19, and α uses ⟨√m⟩² = 0.18. Summed over the polar modes, α is 0.52, and with a mean phonon of 29 meV the length √(ħ/2mω) is 26.7 Å. The polaron is bound by 15.5 meV, and its mass is 0.20.", "Holes, at Γ: the conductivity mass is 0.80, and α uses ⟨√m⟩² = 0.85, over 2 bands. Summed over the polar modes, α is 1.13, and with a mean phonon of 29 meV the length √(ħ/2mω) is 12.3 Å. The polaron is bound by 33.7 meV, and its mass is 1.0. With the band's anisotropy, the coupling adds to the polaron's mass, to first order, as α = 1.27 would in a round band. By direction and band, the masses run from about 0.17 to 4.7 or more, so one mass stands for them only roughly. The band is no ellipsoid, and by a rough estimate its warping could change the polaron's mass by a tenth to a fifth.", "Each band within 0.12 eV of an edge is calculated out to 0.4 Å⁻¹ from it, and interpolated smoothly between the calculated directions. The conductivity mass is from the carriers' mean squared speed in those bands, by Boltzmann's weights. Their kT is set to two fifths of the phonons' energy, so that a parabolic band's current would be carried at that energy.", "For the coupling and the range of masses, a band is taken as a parabola in each direction, which understates α and the polaron's mass where it flattens further out. Where it doesn't reach the phonons' energy, the parabola is fitted where it comes nearest to that, and is rough. In the coupling, a split-off band counts by its Boltzmann factor at 300 K, or is left out if it's over 0.04 eV away and flat in some direction. A polaron's mass is the conductivity mass times the factor that Feynman's whole solution gives for the ellipsoid that best fits its band."]}, "run_times": {"this_property": ["r²SCAN+rVV10 finite-difference Γ-point phonons with their ground state (8 atoms, 72 k-points): 1.9 min on 16 vCPUs (AMD EPYC).", "r²SCAN DFPT permittivity and Born charges with their ground state (8 atoms, 72 k-points, 576-point k-mesh for the field's response in a reduced basis): 5.3 min on 16 vCPUs (AMD EPYC).", "r²SCAN+rVV10 single point with band energies (8 atoms, 32 k-points, bands at 49 k-points): 41 s on 4 vCPUs (Intel Xeon).", "Together these used 1.9 vCPU-hours."]}}